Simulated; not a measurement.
{"material": "In₀.₂₅Ga₀.₇₅N/In₀.₃₇₅Al₀.₆₂₅N on ZnO(0001)", "family": "junctions of wurtzite nitrides and oxides", "design": {"substrate": "ZnO", "face": "0001", "first": "In0.25Ga0.75N", "second": "In0.375Al0.625N"}, "junction": "In₀.₂₅Ga₀.₇₅N/In₀.₃₇₅Al₀.₆₂₅N on ZnO(0001)", "substrate": "ZnO", "face": "0001", "method": "VASP 6.6.1, with our DFT code for larger cells. Each layer is strained to the substrate's lattice and relaxed in r²SCAN+rVV10. Its band edges are HSE06's, plus the shift that spin–orbit coupling gives the valence edge in r²SCAN. A superlattice of the two, relaxed in r²SCAN, lines them up. An alloy's conduction edge is the centre of its lowest unfolded valley. For both layers, our DFT code then relaxed the small cell and several random ones of 256 atoms in r²SCAN+rVV10, under the same strain, and calculated their levels in HSE06. The random cells' mean edges take the place of the small cell's. They are lined up with that cell by the mean potential at their atoms. The two programs' energies are matched at the small cell's highest filled and lowest empty levels, and our DFT code's unfolded weights are scaled to match VASP's in the small cell. The superlattice, the spin–orbit shift and the structures that are shown are the small cell's.", "check_against_measurements": {"summary": "Against ten measured wurtzite junctions, all with GaN or ZnO as one side, changes in the barrier for holes were worse than predicting none. That comes from ScAlN on GaN, which missed a second-hand value (Jin et al., 2020, as quoted by Lonergan et al., 2026) by 0.79 eV. Our DFT code gives the same barrier within 0.01, and the cause is unchecked. Scandium was left out of these rules after that was seen. The other nine missed by 0.07 on average, where their measured barriers average only 0.11 and none is over 0.25, so they miss the bar too. Of four barriers for electrons, two came out at about half the measured value, and one at over twice it. Larger barriers are unchecked, and the gaps weren't scored.", "properties": {"barrier for electrons": {"bar": "missed, with only four measured junctions against the six needed, which were 0.18 eV off on barriers that average 0.33", "least_change_taken_as_resolved": "0.35 eV"}, "barrier for holes": {"bar": "missed, with an error in a change of 0.25 eV, or 0.09 without one junction with scandium, where predicting no change has 0.17 and the bar is half of that", "least_change_taken_as_resolved": "0.35 eV"}}, "failed": {"barrier for holes, counting one junction with scandium, which was then left out of the family": "an error in a change of 0.25 eV, against a bar of 0.09 and 0.17 for predicting no change"}}, "limits": "The atoms are at rest and the interfaces abrupt. Each layer is taken as coherent and uniform, whether or not it could be grown so. This method's gaps are mostly too small, by up to about 0.3 eV in cubic III–V compounds, 0.5 in cubic II–VI ones and 0.9 in ZnO, so it can close a narrow gap that is really open. On this polar face the layers' polarisation gives them fields. The barriers are the steps at the interfaces, without those. In both layers, the small cell lines indium up in a chain, which tends to lift and split its top valence levels. That is why the edges are from larger cells. The splitting and the structures that are shown, the superlattice's too, have the chain, and aren't the random alloy's. The random cells' standard errors are only from the scatter between them, and their edges aren't known to have converged with their size. In the second layer, the highest level of some random cells is a tail state with little of Γ's weight, and their band itself lies lower. The line-up is the mean over two cuts of the alloy's cell, of which the first is shown. The check against measurements was made without the larger cells, so it doesn't test that step.", "definition": "A barrier is the step in energy that a carrier meets in passing from the first layer into the second, as the mean of the superlattice's two interfaces. For electrons it is the second layer's conduction edge less the first's, and for holes the first layer's valence edge less the second's.", "barriers_eV": {"HSE06": {"electrons": 0.251, "holes": 0.346}, "HSE06 with spin–orbit coupling": {"electrons": 0.251, "holes": 0.346}}, "alignment_as_calculated": "of type I, with both carriers in the first layer, though its smaller barrier is near enough to zero for the method's error to change the type", "fields_along_0001_in_the_superlattices_layers_MV_per_cm": [-2.2, 0.1], "first_layer": {"material": "In0.25Ga0.75N", "cell": "one special quasirandom structure of 32 atoms, and 6 random cells of 256 for its edges", "unstrained_a_by_Vegards_law_A": 3.272, "mean_strain_in_plane_percent": -1.34, "strain_along_growth_axis_percent": 0.93, "mean_tensile_stress_in_plane_GPa": -5.3, "mean_bond_lengths_A": {"Ga–N": 1.954, "In–N": 2.102}, "band_gap_eV": {"HSE06": 2.293, "HSE06 with spin–orbit coupling": 2.295}, "standard_errors_of_the_random_cells_mean_eV": {"valence_edge": 0.012, "conduction_edge": 0.003, "gap": 0.014}, "small_cells_HSE06_valleys_above_its_own_conduction_edge_eV": {"Γ": [0.0], "U": [2.54, 2.55, 2.57], "K": [3.54], "M": [3.72, 3.73, 3.72]}, "small_cells_r2SCAN_splitting_of_top_two_valence_bands_by_strain_and_its_low_symmetry_eV": 0.055, "small_cells_own_highest_level_above_the_valence_edge_eV": 0.007, "structure_before_relaxing": {"cell_A": [[6.456, 0.0, 0.0], [-3.228, 5.591, 0.0], [0.0, 0.0, 10.715]], "symbols": ["In", "N", "Ga", "N", "Ga", "N", "Ga", "N", "Ga", "N", "In", "N", "Ga", "N", "Ga", "N", "Ga", "N", "Ga", "N", "In", "N", "Ga", "N", "Ga", "N", "Ga", "N", "In", "N", "Ga", "N"], "positions_A": [[0.0, 1.864, 1.339], [0.0, 1.864, 3.348], [1.614, 0.932, 4.018], [1.614, 0.932, 0.67], [0.0, 1.864, 6.697], [0.0, 1.864, 8.706], [1.614, 0.932, 9.375], [1.614, 0.932, 6.027], [-1.614, 4.659, 1.339], [-1.614, 4.659, 3.348], [0.0, 3.727, 4.018], [0.0, 3.727, 0.67], [-1.614, 4.659, 6.697], [-1.614, 4.659, 8.706], [0.0, 3.727, 9.375], [0.0, 3.727, 6.027], [3.228, 1.864, 1.339], [3.228, 1.864, 3.348], [4.842, 0.932, 4.018], [4.842, 0.932, 0.67], [3.228, 1.864, 6.697], [3.228, 1.864, 8.706], [4.842, 0.932, 9.375], [4.842, 0.932, 6.027], [1.614, 4.659, 1.339], [1.614, 4.659, 3.348], [3.228, 3.727, 4.018], [3.228, 3.727, 0.67], [1.614, 4.659, 6.697], [1.614, 4.659, 8.706], [3.228, 3.727, 9.375], [3.228, 3.727, 6.027]]}, "structure_after_relaxing": {"cell_A": [[6.456, 0.0, 0.0], [-3.228, 5.591, 0.0], [0.0, 0.0, 10.727]], "symbols": ["In", "N", "Ga", "N", "Ga", "N", "Ga", "N", "Ga", "N", "In", "N", "Ga", "N", "Ga", "N", "Ga", "N", "Ga", "N", "In", "N", "Ga", "N", "Ga", "N", "Ga", "N", "In", "N", "Ga", "N"], "positions_A": [[0.011, 1.86, 1.331], [0.015, 1.773, 3.425], [1.604, 0.91, 4.026], [1.711, 0.877, 0.597], [-0.006, 1.833, 6.731], [-0.011, 1.845, 8.74], [1.616, 0.915, 9.39], [1.528, 0.867, 6.001], [-1.615, 4.677, 1.304], [-1.691, 4.727, 3.244], [-0.013, 3.756, 4.071], [-0.013, 3.836, 0.612], [-1.64, 4.659, 6.734], [-1.645, 4.652, 8.718], [-0.024, 3.731, 9.385], [-0.086, 3.675, 6.19], [3.218, 1.846, 1.34], [3.219, 1.854, 3.337], [4.854, 0.927, 3.983], [4.743, 0.89, 0.644], [3.236, 1.879, 6.708], [3.227, 1.875, 8.842], [4.827, 0.931, 9.445], [4.94, 0.978, 5.918], [1.606, 4.67, 1.299], [1.692, 4.713, 3.26], [3.242, 3.75, 3.921], [3.231, 3.718, 0.706], [1.665, 4.666, 6.771], [1.626, 4.653, 8.891], [3.237, 3.723, 9.48], [3.34, 3.791, 5.864]]}}, "second_layer": {"material": "In0.375Al0.625N", "cell": "one special quasirandom structure of 32 atoms, and 12 random cells of 256 for its edges", "unstrained_a_by_Vegards_law_A": 3.267, "mean_strain_in_plane_percent": -1.19, "strain_along_growth_axis_percent": 1.2, "mean_tensile_stress_in_plane_GPa": -3.9, "mean_bond_lengths_A": {"Al–N": 1.914, "In–N": 2.109}, "band_gap_eV": {"HSE06": 2.889, "HSE06 with spin–orbit coupling": 2.892}, "standard_errors_of_the_random_cells_mean_eV": {"valence_edge": 0.025, "conduction_edge": 0.006, "gap": 0.029}, "small_cells_HSE06_valleys_above_its_own_conduction_edge_eV": {"Γ": [0.0], "U": [2.19, 2.17, 2.18], "K": [2.74], "M": [3.01, 3.0, 3.11]}, "small_cells_r2SCAN_splitting_of_top_two_valence_bands_by_strain_and_its_low_symmetry_eV": 0.026, "small_cells_own_highest_level_above_the_valence_edge_eV": 0.113, "structure_before_relaxing": {"cell_A": [[6.456, 0.0, 0.0], [-3.228, 5.591, 0.0], [0.0, 0.0, 10.574]], "symbols": ["In", "N", "Al", "N", "Al", "N", "In", "N", "Al", "N", "In", "N", "Al", "N", "Al", "N", "Al", "N", "Al", "N", "Al", "N", "In", "N", "Al", "N", "Al", "N", "In", "N", "In", "N"], "positions_A": [[0.0, 1.864, 1.322], [0.0, 1.864, 3.304], [1.614, 0.932, 3.965], [1.614, 0.932, 0.661], [0.0, 1.864, 6.609], [0.0, 1.864, 8.591], [1.614, 0.932, 9.252], [1.614, 0.932, 5.948], [-1.614, 4.659, 1.322], [-1.614, 4.659, 3.304], [0.0, 3.727, 3.965], [0.0, 3.727, 0.661], [-1.614, 4.659, 6.609], [-1.614, 4.659, 8.591], [0.0, 3.727, 9.252], [0.0, 3.727, 5.948], [3.228, 1.864, 1.322], [3.228, 1.864, 3.304], [4.842, 0.932, 3.965], [4.842, 0.932, 0.661], [3.228, 1.864, 6.609], [3.228, 1.864, 8.591], [4.842, 0.932, 9.252], [4.842, 0.932, 5.948], [1.614, 4.659, 1.322], [1.614, 4.659, 3.304], [3.228, 3.727, 3.965], [3.228, 3.727, 0.661], [1.614, 4.659, 6.609], [1.614, 4.659, 8.591], [3.228, 3.727, 9.252], [3.228, 3.727, 5.948]]}, "structure_after_relaxing": {"cell_A": [[6.456, 0.0, 0.0], [-3.228, 5.591, 0.0], [0.0, 0.0, 10.624]], "symbols": ["In", "N", "Al", "N", "Al", "N", "In", "N", "Al", "N", "In", "N", "Al", "N", "Al", "N", "Al", "N", "Al", "N", "Al", "N", "In", "N", "Al", "N", "Al", "N", "In", "N", "In", "N"], "positions_A": [[0.009, 1.874, 1.38], [0.013, 1.71, 3.485], [1.61, 0.905, 4.025], [1.759, 0.868, 0.772], [-0.014, 1.864, 6.58], [-0.011, 2.01, 8.507], [1.638, 0.934, 9.243], [1.613, 0.908, 5.959], [-1.61, 4.678, 1.377], [-1.727, 4.748, 3.264], [-0.014, 3.747, 3.997], [-0.026, 3.874, 0.621], [-1.614, 4.633, 6.585], [-1.511, 4.576, 8.482], [-0.032, 3.736, 9.261], [-0.114, 3.657, 6.081], [3.214, 1.845, 1.476], [3.216, 1.85, 3.393], [4.847, 0.927, 3.986], [4.69, 0.876, 0.834], [3.248, 1.876, 6.461], [3.229, 1.895, 8.316], [4.805, 0.971, 9.322], [4.855, 1.051, 5.882], [1.589, 4.669, 1.376], [1.728, 4.732, 3.289], [3.247, 3.743, 3.916], [3.225, 3.708, 0.918], [1.653, 4.649, 6.627], [1.502, 4.58, 8.731], [3.26, 3.692, 9.383], [3.369, 3.673, 5.823]]}}, "superlattice_before_relaxing": {"cell_A": [[6.456, 0.0, 0.0], [-3.228, 5.591, 0.0], [0.0, 0.0, 32.026]], "symbols": ["In", "N", "Ga", "N", "Ga", "N", "Ga", "N", "Ga", "N", "In", "N", "Ga", "N", "Ga", "N", "Ga", "N", "Ga", "N", "In", "N", "Ga", "N", "Ga", "N", "Ga", "N", "In", "N", "Ga", "N", "In", "N", "Ga", "N", "Ga", "N", "In", "N", "Ga", "N", "Ga", "N", "Ga", "N", "Ga", "N", "In", "N", "Al", "N", "Al", "N", "In", "N", "Al", "N", "In", "N", "Al", "N", "Al", "N", "Al", "N", "Al", "N", "Al", "N", "In", "N", "Al", "N", "Al", "N", "In", "N", "In", "N", "In", "N", "Al", "N", "Al", "N", "In", "N", "Al", "N", "Al", "N", "Al", "N", "Al", "N"], "positions_A": [[0.011, 1.86, 1.331], [0.015, 1.773, 3.425], [1.604, 0.91, 4.026], [1.711, 0.877, 0.597], [-0.006, 1.833, 6.731], [-0.011, 1.845, 8.74], [1.616, 0.915, 9.39], [1.528, 0.867, 6.001], [-1.615, 4.677, 1.304], [-1.691, 4.727, 3.244], [-0.013, 3.756, 4.071], [-0.013, 3.836, 0.612], [-1.64, 4.659, 6.734], [-1.645, 4.652, 8.718], [-0.024, 3.731, 9.385], [-0.086, 3.675, 6.19], [3.218, 1.846, 1.34], [3.219, 1.854, 3.337], [4.854, 0.927, 3.983], [4.743, 0.89, 0.644], [3.236, 1.879, 6.708], [3.227, 1.875, 8.842], [4.827, 0.931, 9.445], [4.94, 0.978, 5.918], [1.606, 4.67, 1.299], [1.692, 4.713, 3.26], [3.242, 3.75, 3.921], [3.231, 3.718, 0.706], [1.665, 4.666, 6.771], [1.626, 4.653, 8.891], [3.237, 3.723, 9.48], [3.34, 3.791, 5.864], [0.011, 1.86, 12.058], [0.015, 1.773, 14.153], [1.604, 0.91, 14.753], [1.711, 0.877, 11.325], [-1.615, 4.677, 12.031], [-1.691, 4.727, 13.971], [-0.013, 3.756, 14.799], [-0.013, 3.836, 11.34], [3.218, 1.846, 12.067], [3.219, 1.854, 14.064], [4.854, 0.927, 14.71], [4.743, 0.89, 11.372], [1.606, 4.67, 12.027], [1.692, 4.713, 13.987], [3.242, 3.75, 14.649], [3.231, 3.718, 11.433], [0.009, 1.874, 17.472], [0.013, 1.71, 19.576], [1.61, 0.905, 20.116], [1.759, 0.868, 16.863], [-0.014, 1.864, 22.672], [-0.011, 2.01, 24.598], [1.638, 0.934, 25.334], [1.613, 0.908, 22.05], [-1.61, 4.678, 17.468], [-1.727, 4.748, 19.355], [-0.014, 3.747, 20.088], [-0.026, 3.874, 16.712], [-1.614, 4.633, 22.676], [-1.511, 4.576, 24.573], [-0.032, 3.736, 25.352], [-0.114, 3.657, 22.172], [3.214, 1.845, 17.568], [3.216, 1.85, 19.484], [4.847, 0.927, 20.077], [4.69, 0.876, 16.925], [3.248, 1.876, 22.552], [3.229, 1.895, 24.407], [4.805, 0.971, 25.413], [4.855, 1.051, 21.973], [1.589, 4.669, 17.467], [1.728, 4.732, 19.38], [3.247, 3.743, 20.007], [3.225, 3.708, 17.009], [1.653, 4.649, 22.718], [1.502, 4.58, 24.822], [3.26, 3.692, 25.474], [3.369, 3.673, 21.914], [0.009, 1.874, 28.095], [0.013, 1.71, 30.2], [1.61, 0.905, 30.74], [1.759, 0.868, 27.486], [-1.61, 4.678, 28.092], [-1.727, 4.748, 29.978], [-0.014, 3.747, 30.712], [-0.026, 3.874, 27.336], [3.214, 1.845, 28.191], [3.216, 1.85, 30.108], [4.847, 0.927, 30.701], [4.69, 0.876, 27.549], [1.589, 4.669, 28.09], [1.728, 4.732, 30.004], [3.247, 3.743, 30.63], [3.225, 3.708, 27.633]]}, "superlattice_after_relaxing": {"cell_A": [[6.456, 0.0, 0.0], [-3.228, 5.591, 0.0], [0.0, 0.0, 32.026]], "symbols": ["In", "N", "Ga", "N", "Ga", "N", "Ga", "N", "Ga", "N", "In", "N", "Ga", "N", "Ga", "N", "Ga", "N", "Ga", "N", "In", "N", "Ga", "N", "Ga", "N", "Ga", "N", "In", "N", "Ga", "N", "In", "N", "Ga", "N", "Ga", "N", "In", "N", "Ga", "N", "Ga", "N", "Ga", "N", "Ga", "N", "In", "N", "Al", "N", "Al", "N", "In", "N", "Al", "N", "In", "N", "Al", "N", "Al", "N", "Al", "N", "Al", "N", "Al", "N", "In", "N", "Al", "N", "Al", "N", "In", "N", "In", "N", "In", "N", "Al", "N", "Al", "N", "In", "N", "Al", "N", "Al", "N", "Al", "N", "Al", "N"], "positions_A": [[-0.004, 1.78, 1.315], [0.006, 1.758, 3.425], [1.598, 0.912, 4.038], [1.726, 0.848, 0.55], [-0.011, 1.835, 6.751], [-0.013, 1.845, 8.778], [1.606, 0.912, 9.445], [1.523, 0.865, 6.024], [-1.65, 4.67, 1.328], [-1.719, 4.729, 3.271], [-0.018, 3.75, 4.043], [-0.006, 3.818, 0.842], [-1.641, 4.653, 6.756], [-1.642, 4.651, 8.759], [-0.027, 3.724, 9.441], [-0.093, 3.671, 6.185], [3.219, 1.84, 1.292], [3.218, 1.854, 3.322], [4.849, 0.931, 4.011], [4.717, 0.846, 0.555], [3.226, 1.868, 6.756], [3.221, 1.867, 8.896], [4.831, 0.929, 9.488], [4.929, 0.977, 5.952], [1.636, 4.667, 1.341], [1.71, 4.719, 3.297], [3.238, 3.738, 3.964], [3.219, 3.715, 0.581], [1.648, 4.66, 6.797], [1.618, 4.65, 8.93], [3.235, 3.724, 9.51], [3.33, 3.779, 5.91], [0.003, 1.854, 12.166], [0.004, 1.769, 14.298], [1.654, 0.913, 14.789], [1.698, 0.877, 11.395], [-1.625, 4.667, 12.091], [-1.709, 4.715, 14.047], [0.006, 3.795, 14.851], [-0.014, 3.824, 11.412], [3.222, 1.854, 12.098], [3.23, 1.873, 14.09], [4.809, 0.91, 14.789], [4.752, 0.889, 11.425], [1.615, 4.665, 12.074], [1.715, 4.714, 14.037], [3.229, 3.737, 14.77], [3.231, 3.72, 11.467], [0.017, 1.804, 17.405], [0.024, 1.722, 19.519], [1.621, 0.927, 20.06], [1.78, 0.847, 16.737], [-0.005, 1.884, 22.619], [-0.003, 2.021, 24.554], [1.635, 0.942, 25.323], [1.626, 0.925, 21.998], [-1.624, 4.689, 17.438], [-1.745, 4.771, 19.316], [0.001, 3.769, 19.989], [0.015, 3.88, 16.988], [-1.601, 4.645, 22.626], [-1.504, 4.59, 24.53], [-0.03, 3.744, 25.317], [-0.107, 3.671, 22.095], [3.238, 1.847, 17.422], [3.237, 1.869, 19.375], [4.864, 0.952, 20.037], [4.702, 0.845, 16.748], [3.253, 1.884, 22.529], [3.229, 1.896, 24.386], [4.817, 0.982, 25.387], [4.857, 1.069, 21.932], [1.651, 4.686, 17.457], [1.775, 4.763, 19.354], [3.263, 3.751, 19.981], [3.238, 3.724, 16.799], [1.652, 4.662, 22.671], [1.503, 4.592, 24.783], [3.264, 3.705, 25.433], [3.375, 3.676, 21.884], [-0.007, 1.886, 28.12], [-0.012, 1.717, 30.249], [1.627, 0.901, 30.695], [1.741, 0.872, 27.488], [-1.622, 4.672, 28.082], [-1.743, 4.725, 29.981], [-0.013, 3.773, 30.763], [-0.037, 3.873, 27.311], [3.211, 1.857, 28.164], [3.211, 1.864, 30.077], [4.803, 0.897, 30.689], [4.688, 0.882, 27.527], [1.581, 4.668, 28.061], [1.713, 4.72, 29.969], [3.212, 3.74, 30.648], [3.217, 3.714, 27.594]]}, "run_times": ["r²SCAN+rVV10 relaxation of the 32-atom cell in our DFT code, 2 runs (32 atoms): 10 to 56 s each on 16 vCPUs (AMD EPYC, Intel Xeon).", "HSE06 levels of the 32-atom cell in our DFT code, 2 runs (32 atoms): 32 to 69 s each on 16 vCPUs (Intel Xeon).", "r²SCAN+rVV10 relaxation of a random cell of 256 atoms in our DFT code, 18 runs (256 atoms): 114 to 511 s each on 32 vCPUs (AMD EPYC, Intel Xeon).", "HSE06 levels of a random cell of 256 atoms in our DFT code, 12 runs (256 atoms): 87 to 468 s each on 32 vCPUs (AMD EPYC, Intel Xeon).", "HSE06 levels of a random cell of 256 atoms in our DFT code, 6 runs (256 atoms): 12 to 25 s each on one H100."]}